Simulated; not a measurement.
{"fragment": "CCHCHCHCO", "formula": "C5H3O", "face": "Ni(111)", "about": "Part of a network of reactions for the thermal atomic layer deposition of Ni on itself. The slab was cut from the crystal at rev-vdW-DF2's lattice (a = 3.497 Å), and is 6.1 Å thick, with its lowest 50% of atoms held. It's a magnet in rev-vdW-DF2, with up to 0.7 μB on an atom, and the learned potentials that proposed its structures take no spin. In rev-vdW-DF2's tests of this slab with Cl, CO and an adatom, a finer k-mesh than the energies' moved an energy of adsorption by up to 0.01 eV (0.8%), a wider cell (where the site was the same) by 0.007 eV (0.4%), and more held layers by 0.01 eV (0.6%), where the percentages are of those energies' mean size. r²SCAN+rVV10 makes the clean slab a stronger magnet than rev-vdW-DF2 does (0.81 μB an atom against 0.65), and can stand apart on it: counted from CH₄ and H₂, it puts a C atom 0.48 eV higher, against at most 0.13 on the pure metals without spin.", "method": "Plane-wave PAW DFT. rev-vdW-DF2 made the structures and vibrations, from starts that learned potentials proposed, and r²SCAN+rVV10, optB88-vdW and RPBE are single points on those structures. optB88-vdW is close kin to rev-vdW-DF2, so their agreement shows little, and RPBE has no dispersion, so it binds large fragments too weakly. A star marks what is adsorbed. Each fragment is alone in its cell on a clean face, where a film that grows is crowded and rough. Energies are electronic, with no zero-point energy unless they say so. The slab is Ni64, with its lowest 32 atoms held, in a cell of 0.85 nm² by 22.5 Å, with a dipole correction. Its k-mesh is 2×2 shifted for structures and 3×3 shifted for energies, which are extrapolated from a Gaussian smearing of 0.2 eV. Each energy had a search for lower electronic states. rev-vdW-DF2's also tested for a magnet, and the other methods have spin only where it found one. Free molecules and solids were relaxed in rev-vdW-DF2 too, in cells and meshes of their own, and each method has one cutoff for them and the slab. Atoms count as bonded within 1.22 times the sum of their covalent radii plus 0.1 Å, and hollows of different stacking aren't told apart. Wavenumbers are with the slab held still, so by the reduced mass the stretch of a bond to one of its atoms is too low, by up to about half where that atom is much the lighter.", "search": "The learned potential PET-MAD relaxed 112 starts, which were made by docking it at random sites. It then tried 96 changes to the lowest. Another learned potential relaxed 144 more starts. DFT relaxed 5 of the proposed structures.", "known_errors": ["Against 9 binding energies of H, O and small molecules on Ru, Rh and Ir, derived from measurements, the mean absolute error was 0.33 eV (29% of the mean size) in rev-vdW-DF2, 0.49 (43%) in r²SCAN+rVV10, 0.33 (29%) in optB88-vdW and 0.29 (25%) in RPBE. In rev-vdW-DF2, all of them were too strong. RPBE's error is mostly that of NH₃ and two alkanes, which it binds too weakly or not at all. In rev-vdW-DF2, 7 differences between them of over 0.2 eV (0.61 on average) were 25% off, and 100% had the right sign. So rev-vdW-DF2 missed our pass mark (0.2 eV and 25%, with differences under 50% off and 85% right in sign). Trends between faces are barely tested. No measured case had a halogen, a precursor or a large ligand, or was on Mo or a compound.", "A random 75 early fragments were searched again, about three times as hard and from another seed. In rev-vdW-DF2 that found a state over 0.1 eV lower (3% of a mean formation energy) in 6 of them, by at most 0.8 eV. The larger ones among them had had about 50 to 65 starts on PET-MAD, where later ones have 112."], "first_starts_that_became_something_else_on_PET-MAD": {"cyclo[C(O)CCHCHCH]*": 2, "CCCHCHCO* + H*": 2, "CHCCHCHCO*": 1}, "formation_energy_eV": {"reaction": "5 CH4(g) + H2O(g) → CCHCHCHCO* + 9.5 H2(g)", "rev-vdW-DF2": 5.7, "r²SCAN+rVV10": 6.42, "optB88-vdW": 5.77, "RPBE": 7.89, "range": "2.19 eV, 34% of their mean size (0.72 eV without RPBE)", "signs": "agree"}, "in_rev-vdW-DF2": {"bonded": "C to 3 Ni (×2); C to 1 Ni (×2); C to 2 Ni; O to 1 Ni", "bonds_to_the_slab_Å": {"C1–Ni(s)": [1.83, 1.87, 1.9], "C2–Ni(s)": [2.1], "C4–Ni(s)": [2.06], "C6–Ni(s)": [2.2, 2.32], "C8–Ni(s)": [1.91, 1.98, 2.3], "O9–Ni(s)": [2.02]}, "own_bonds_Å": {"C1–C2": 1.41, "C2–H3": 1.1, "C2–C4": 1.46, "C4–H5": 1.09, "C4–C6": 1.44, "C6–H7": 1.1, "C6–C8": 1.46, "C8–O9": 1.27}, "bader_charge_e": -0.97, "bader_charges_e": {"C1": -0.44, "C2": -0.07, "H3": 0.07, "C4": -0.08, "H5": 0.06, "C6": -0.11, "H7": 0.08, "C8": 0.54, "O9": -1.02}, "work_function_eV": {"clean": 5.33, "with_it": 4.76}, "d_band_centre_of_the_bonded_atoms_when_clean_eV": -1.46, "moment_of_the_cell_μB": {"clean": 41.45, "with_it": 39.08}, "largest_move_of_a_slab_atom_Å": 0.23, "wavenumbers_cm-1": "112 172 215 248 284 305 372 401 445 497 528 577 731 759 782 878 910 982 1117 1162 1257 1320 1375 1388 3025 3029 3061", "poses_and_their_eV_above_it_on_the_structures_mesh": [["C to 3 Ni (×2); C to 1 Ni (×2); C to 2 Ni; O to 1 Ni", 0.0], ["C to 3 Ni (×2); C to 1 Ni (×2); C to 2 Ni; O to 1 Ni", 0.04], ["C to 3 Ni (×2); C to 1 Ni (×2); O to 1 Ni", 0.21]], "structure_Å": "C1 0.00 0.00 1.21; C2 1.15 0.12 2.02; H3 1.32 1.00 2.65; C4 2.04 -1.02 2.18; H5 2.93 -0.87 2.80; C6 1.60 -2.38 1.99; H7 2.11 -3.15 2.58; C8 0.26 -2.66 1.49; O9 -0.65 -3.39 2.01; Ni(s) 1.28 0.73 0.01; Ni(s) -0.13 -1.46 0.05; Ni(s) -1.28 0.72 0.13; Ni(s) 2.51 -1.44 0.22; Ni(s) 1.24 -3.56 0.03; Ni(s) -1.31 -3.63 0.12"}, "run_times": ["a search for a fragment's poses with the learned potential PET-MAD (73 atoms): 900 s on 16 vCPUs (Intel Xeon).", "relaxations with a learned potential, and not DFT (73 atoms): 25 s on one shared H100.", "rev-vdW-DF2 relaxation of a slab, 6 runs (64 to 73 atoms): 78 to 349 s each on 16 vCPUs (AMD EPYC, Intel Xeon).", "rev-vdW-DF2 single point on a slab, with a search for lower electronic states, 3 runs (64 to 73 atoms): 145 to 273 s each on 16 vCPUs (AMD EPYC, Intel Xeon).", "r²SCAN+rVV10 single point on a slab, with a search for lower electronic states, 2 runs (64 to 73 atoms): 550 to 1,305 s each on 16 vCPUs (Intel Xeon).", "optB88-vdW single point on a slab, with a search for lower electronic states, 2 runs (64 to 73 atoms): 142 to 158 s each on 16 vCPUs (AMD EPYC).", "RPBE single point on a slab, with a search for lower electronic states, 2 runs (64 to 73 atoms): 129 to 316 s each on 16 vCPUs (AMD EPYC, Intel Xeon).", "rev-vdW-DF2 force constants of an adsorbate by finite differences in the DFT code, 2 runs (73 atoms): 525 to 1,770 s each on 16 vCPUs (AMD EPYC, Intel Xeon)."]}